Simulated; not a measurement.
{"formula": "CaNiCoF6", "space_group": "P4_2nm", "property": "electronic permittivity and Born charges", "method": {"name": "HSE06 perturbation theory, with the ions held, on the structure from r²SCAN+U (U = 2.4 eV on Ni and 2.3 eV on Co), in its magnetic order", "program": "dft", "known_error": "In our tests of HSE06 on 15 magnetic insulators, beside four in which it gave no value or didn't finish, the electronic permittivity was typically 6% from the measured one, and no crystal's mean error was much over 10%, except in two compounds of Eu, whose values were 20 and 51% too high."}, "notes": ["The indices and the reflectance, at normal incidence, hold well below the gap and above the vibrations, and the polarisability is by Clausius and Mossotti's relation. A single permittivity is a mean over directions, and the single index and the reflectance follow from the mean electronic permittivity. The principal indices are listed lowest first, and the birefringence is their spread.", "Tensors have x along a and y in the plane of a and b, and a Born tensor is that of the atom at its site's listed position, with a row for each direction of the field. An element's sites are numbered in the structure's order.", "The structure's stability wasn't tested in HSE06.", "The remaining notes are on the crystal's structure and ground state.", "In our tests on five chlorides and bromides, the gap in r²SCAN with a U was up to 1.5 eV too narrow. We have tested no fluoride, whose gap may be several eV too narrow.", "r²SCAN+U can choose the wrong magnetic order, or give one to a crystal that really has none."], "structure": {"cell": {"a": 4.86, "c": 9.736}, "sites": [["Ca", "2a", 0, 0, 0], ["Ni", "2a", 0, 0, 0.3329], ["Co", "2a", 0, 0, 0.6681], ["F", "4c", 0.1794, 0.1794, 0.4978], ["F", "4c", 0.2036, 0.2036, 0.1806], ["F", "4c", 0.2072, 0.2072, 0.8228]], "relaxed_in": "r²SCAN+U (U = 2.4 eV on Ni and 2.3 eV on Co)", "starting_structure": "a calculated one from the Alexandria database"}, "values": {"electronic_permittivity": 2.25, "refractive_index": 1.5, "principal_refractive_indices": [1.49, 1.49, 1.52], "birefringence": 0.03, "reflectance_below_the_gap": 0.04, "electronic_polarisability_Å3_per_formula_unit": 8.07, "electronic_permittivity_tensor": [[2.22, 0, 0], [0, 2.22, 0], [0, 0, 2.31]], "born_charges_e": [{"site": "Ca", "mean": 2.39, "tensor": [[2.32, -0.13, 0], [-0.13, 2.32, 0], [0, 0, 2.54]]}, {"site": "Ni", "mean": 2.14, "tensor": [[2.08, -0.15, 0], [-0.15, 2.08, 0], [0, 0, 2.27]]}, {"site": "Co", "mean": 2.22, "tensor": [[2.18, -0.17, 0], [-0.17, 2.18, 0], [0, 0, 2.28]]}, {"site": "F1", "mean": -1.12, "tensor": [[-1.03, -0.35, -0.01], [-0.35, -1.03, -0.01], [-0.01, -0.01, -1.3]]}, {"site": "F2", "mean": -1.13, "tensor": [[-1.13, -0.45, 0.09], [-0.45, -1.13, 0.09], [0.08, 0.08, -1.12]]}, {"site": "F3", "mean": -1.12, "tensor": [[-1.12, -0.46, -0.09], [-0.46, -1.12, -0.09], [-0.07, -0.07, -1.12]]}]}, "ground_state": {"method": "r²SCAN+U", "program": "dft", "energy_above_hull_meV_per_atom": 45, "magnetic_order": "ferrimagnetic"}, "run_times": {"this_property": ["HSE06 single point (18 atoms, 18 k-points, spin-polarised): 70 s on 16 vCPUs (AMD EPYC).", "HSE06 DFPT permittivity and Born charges with their ground state (18 atoms, 18 k-points, further k-points of its own for the field's response, spin-polarised): 3.2 min on 16 vCPUs (AMD EPYC).", "Together these used 69 vCPU-minutes."]}}